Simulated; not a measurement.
{"formula": "OsAs2", "space_group": "Pnnm", "property": "spin–orbit splittings at the band edges", "method": {"name": "r²SCAN with spin–orbit coupling", "program": "dft", "known_error": "In our tests on 11 semiconductors with no atom heavier than tellurium, r²SCAN's split-off energies were typically 5% under the measured ones (in Carrier and Wei, arXiv:cond-mat/0403409), while its gaps are usually too narrow, and its spin splittings have had only one test against measurement (Sakano et al., arXiv:1205.3005)."}, "notes": ["The bands, and so the gap, were made self-consistent with spin–orbit coupling, with no atom moved.", "The crystal has an inversion, which with time reversal keeps every level twofold, so no band's spins are split.", "Coordinates of k are in the reciprocal axes of the conventional cell."], "structure": {"cell": {"a": 5.42, "b": 6.208, "c": 3.041}, "sites": [["Os", "2a", 0, 0, 0], ["As", "4g", 0.171, 0.3664, 0]], "relaxed_in": "r²SCAN", "starting_structure": "a measured one from the Crystallography Open Database"}, "values": {"r²SCAN_gap_without_the_coupling_eV": 0.8, "r²SCAN_gap_with_the_coupling_eV": 0.77, "valence_top_at": "near k = (0, 0.38, 0.17)", "conduction_bottom_at": "near k = (0, 0, 0.21)", "valence_spin_splitting_meV": 0, "valence_spin_splitting_coefficient_α_eV_Å": 0, "conduction_spin_splitting_meV": 0, "conduction_spin_splitting_coefficient_α_eV_Å": 0}, "measured": ["Measured: band gap 0.9 eV (powder, 300 K, optical reflectance).", "Measured: optical gap 0.9 eV (298 K, diffuse reflectance).", "Measured: optical gap 0.9 eV (300 K, direct)."], "ground_state": {"method": "r²SCAN", "program": "dft", "energy_above_hull_meV_per_atom": 0, "magnetic_order": "none"}, "notes_on_the_results": {"notes": ["Without the coupling, neither edge is a threefold level that lies clear of the other bands, so no split-off energy is given.", "The remaining notes are on the crystal's structure and ground state.", "At its size, the gap in r²SCAN is typically 20 to 40% too narrow, by our tests, and can be under half the real one."]}, "run_times": {"this_property": ["r²SCAN+SOC single point with band energies (6 atoms, 144 k-points, with a search for the band edges over many further k-points): 10 s on 16 vCPUs (AMD EPYC)."]}}